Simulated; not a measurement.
{"formula": "SrBi2Ta2O9", "space_group": "Cmc2_1", "property": "one free layer's structure and bands, and the energy to peel it off the crystal", "method": {"name": "r²SCAN+rVV10, with HSE06 for the gap that is marked so", "program": "dft", "known_error": "In our tests its exfoliation energies lay within the wide scatter of measurements for three crystals and 35% under the one measurement for a fourth, the gaps of 11 monolayers were on average a fifth narrower than tunnelling spectra give on a substrate (which itself narrows them), and the ionisation energies of three dichalcogenides were within 0.15 eV of the usual values on a substrate, so that with the narrow gaps their affinities came out 0.4 to 0.6 eV too large, while wide-gap BN's ionisation energy was 1.5 eV too small. Those tests were all without HSE06."}, "notes": ["The layer's other figures leave out spin–orbit coupling.", "The layer was relaxed with about 14 Å of vacuum between its images, keeping its symmetry, and wasn't tested for distortions or unstable vibrations. Its cell is converged to about 0.3% by its stress, with any steps made between relaxations in fixed cells.", "The space group and the ground state are the bulk crystal's, as are the sizes of the errors in the later notes, though their warnings about the method hold for the layer too.", "The remaining notes are on the crystal's structure and ground state.", "A crystal with this formula and space group has been made, but this one began from another, predicted structure, and needn't have the same arrangement of atoms.", "Without spin–orbit coupling, a wide gap in r²SCAN+rVV10 of an oxide of Bi is typically within about 10% of the measured edge of absorption.", "With spin–orbit coupling a gap in r²SCAN+rVV10 is usually too narrow, so it needn't be nearer the real one than the gap without."], "caution": "Some of these results are doubtful; see the notes after them.", "values": {"exfoliation_energy_meV_per_Å2": 34.4, "exfoliation_energy_meV_per_atom": 37, "exfoliation_energy_without_relaxing_the_layer_meV_per_Å2": 44.6, "layer_band_gap_eV": 2.88, "layer_gap_is_direct": true, "layer_valence_top_at": "Γ", "layer_conduction_bottom_at": "Γ", "layer_band_gap_hse06_eV": 3.85, "layer_band_gap_with_spin_orbit_eV": 2.76, "layer_ionisation_energy_eV": 5.06, "layer_electron_affinity_eV": 2.18, "layer_magnetic_order": "none", "layer_thickness_between_outermost_nuclei_Å": 12.51, "layer_strain_when_freed_percent": {"least": -0.3, "greatest": 0.5}, "layer_spacing_in_the_crystal_Å": 15.0, "shortest_contact_between_layers_Å": 2.88}, "structure": {"free_layer": {"layer_group_in_its_standard_setting": "pb2_1m", "cell": {"a": 5.498, "b": 5.557, "gamma": 90.0}, "columns": ["element", "x", "y", "height_Å"], "atoms": [["Sr", 0.1434, 0.2457, 0.0], ["Sr", 0.6434, 0.7543, 0.0], ["Bi", 0.1478, 0.7222, -5.993], ["Bi", 0.6478, 0.2778, -5.993], ["Bi", 0.1478, 0.7222, 5.993], ["Bi", 0.6478, 0.2778, 5.993], ["Ta", 0.1435, 0.7486, -2.074], ["Ta", 0.6435, 0.2514, -2.074], ["Ta", 0.1435, 0.7486, 2.074], ["Ta", 0.6435, 0.2514, 2.074], ["O", 0.2852, 0.3763, -6.254], ["O", 0.7852, 0.6237, -6.254], ["O", 0.1436, 0.7174, -3.963], ["O", 0.6436, 0.2827, -3.963], ["O", 0.3944, 0.9993, -1.954], ["O", 0.8944, 0.0006, -1.954], ["O", 0.3931, 0.4995, -1.752], ["O", 0.8931, 0.5005, -1.752], ["O", 0.1437, 0.7745, 0.0], ["O", 0.6437, 0.2255, 0.0], ["O", 0.3931, 0.4995, 1.752], ["O", 0.8931, 0.5005, 1.752], ["O", 0.3944, 0.9993, 1.954], ["O", 0.8944, 0.0006, 1.954], ["O", 0.1436, 0.7174, 3.963], ["O", 0.6436, 0.2827, 3.963], ["O", 0.2852, 0.3763, 6.254], ["O", 0.7852, 0.6237, 6.254]], "relaxed_in": "r²SCAN+rVV10"}, "bulk_crystal": {"cell": {"a": 30.001, "b": 5.529, "c": 5.512}, "sites": [["Sr", "4a", 0, 0.2452, 0], ["Bi", "8b", 0.1978, 0.2712, 0.4362], ["Ta", "8b", 0.0691, 0.2536, 0.4998], ["O", "4a", 0, 0.2088, 0.4981], ["O", "8b", 0.0556, 0.499, 0.7497], ["O", "8b", 0.0685, 0.0012, 0.2477], ["O", "8b", 0.131, 0.3241, 0.4983], ["O", "8b", 0.2154, 0.39, 0.7851]], "relaxed_in": "r²SCAN+rVV10", "starting_structure": "a calculated one from the Alexandria database"}}, "ground_state": {"method": "r²SCAN+rVV10", "program": "dft", "energy_above_hull_meV_per_atom": 120, "magnetic_order": "none"}, "notes_on_the_results": {"notes": ["Where the edges lie is less sure than the gap, since other valleys may come close.", "In HSE06, by the DFT code, at the same positions and without spin–orbit coupling, the layer's gap is 3.85 eV, direct or nearly so. The crystal's gap in HSE06 is 3.58 eV.", "In the DFT code's r²SCAN+rVV10, the layer's gap is 2.76 eV with spin–orbit coupling and 2.88 eV without.", "The shortest contact between the crystal's layers is Bi–O, which may be partly a chemical bond, unlike those in the van der Waals crystals of our tests.", "The remaining notes are on the crystal's structure and ground state.", "The crystal lies 120 meV per atom above another structure of this formula, a measured one (COD 1525918) in space group Cmc2_1 too but with its atoms arranged differently."]}, "run_times": {"this_property": ["r²SCAN+rVV10 single point, 8 runs (28 atoms): from 31 s (12 k-points, cell with vacuum) to 49 s (32 k-points) on 4 vCPUs (AMD EPYC), summing to 5.5 min.", "r²SCAN+rVV10 single point, 2 runs (28 atoms, 32 k-points): 15 to 16 s each on 16 vCPUs (AMD EPYC).", "r²SCAN+rVV10 relaxation in a fixed cell, 4 runs (28 atoms, 16 k-points, cell with vacuum): from 22 s (6 steps) to 31 s (8 steps) on 16 vCPUs (AMD EPYC), summing to 98 s.", "r²SCAN+rVV10 single point with band energies, 4 runs (28 atoms, cell with vacuum): from 22 s (20 k-points, bands at 10 k-points) to 49 s (18 k-points, bands at 41 k-points) on 16 vCPUs, summing to 2.4 min.", "HSE06 single point with band energies (28 atoms, 12 k-points, bands at 2 k-points, cell with vacuum): 48 s on 32 vCPUs (AMD EPYC).", "HSE06 single point with band energies (28 atoms, 20 k-points, bands at 2 k-points): 67 s on 16 vCPUs (AMD EPYC).", "r²SCAN+rVV10+SOC single point with band energies, 2 runs (28 atoms, 12 k-points, cell with vacuum): 47 s (with a search for the band edges over many further k-points) and 83 s (bands at 14 k-points) on 16 vCPUs (AMD EPYC).", "Together these used 2.9 vCPU-hours."]}}